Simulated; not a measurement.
{"formula": "VMo3", "space_group": "Fm-3m", "property": "plasma frequency and Fermi velocity", "method": {"name": "r²SCAN", "program": "The DFT code and BoltzTraP2 26.3.1", "known_error": "In our tests on 28 metals, its plasma frequencies missed the measured ones by 13% in the median and were mostly too high, most of all in the magnets Fe and FeSn, at 1.7 and 2.6 times the measured."}, "notes": ["BoltzTraP2 interpolated the bands from 752 irreducible k-points. The sums over the Fermi surface are at 300 K, without spin–orbit coupling. The plasma frequency is Drude's, unscreened. All electrons are taken to have one mean free path λ, which isn't calculated. Correlations that make electrons heavier are left out."], "structure": {"cell": {"a": 6.214}, "sites": [["V", "4a", 0, 0, 0], ["Mo", "4b", 0.5, 0.5, 0.5], ["Mo", "8c", 0.25, 0.25, 0.25]], "relaxed_in": "r²SCAN", "starting_structure": "a calculated one from the Open Quantum Materials Database"}, "values": {"plasma_frequency_eV": 7.44, "rms_fermi_velocity_1e5_m_per_s": 8.11, "resistivity_times_mean_free_path_1e-16_ohm_m2": 7.54}, "ground_state": {"method": "r²SCAN", "program": "dft", "energy_above_hull_meV_per_atom": 3, "magnetic_order": "none"}, "run_times": {"this_property": ["r²SCAN single point with band energies, 7 runs (4 atoms, 9×9×9 k-mesh): from 5 s (bands at 286 k-points) to 14 s (bands at 320 k-points) on 4 vCPUs, summing to 58 s.", "BoltzTraP2, band interpolation and Boltzmann transport, 4 runs (4 atoms, 5 bands): from 10 s (120 irreducible k-points) to 21 s (752 irreducible k-points) on 4 vCPUs (AMD EPYC), summing to 55 s.", "Together these used 7.5 vCPU-minutes."]}}